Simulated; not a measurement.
{"formula": "Y4InGa3", "space_group": "Pmm2", "property": "orbital make-up of the electronic states", "method": {"name": "r²SCAN, with Löwdin's projections of the states", "program": "our DFT code", "known_error": "In our tests on 61 crystals, our DFT code and VASP agreed within 0.05 eV on a centre and 1 point on a share nine times in ten, but another choice of orbitals often changes a share by 10 to 60% of itself, and typically moves a centre by 0.1 eV, or by 0.3 for an early metal's d and 0.7 for a metal's p."}, "notes": ["Our DFT code projects the states on free atoms' orbitals, made orthogonal by Löwdin's method, and our own script averages over energy, so counts and shares are approximate.", "A shell's centre is the mean energy of the middle 80% of its filled states, over all its element's atoms, and its marks are the means around their 10% and 90% points. Its count includes its share of the bonds, so a formally empty shell has one too.", "Energies are from the Fermi level, and states are counted down to −17 eV. A shell may have gaps between its marks, so its centre is a mean and needn't be a level. Weight in a distant band can pull a mark far out, and the centre too.", "Densities of states are of both spins, and are converged to about 5%, except beside narrow peaks and in dips. Those at the Fermi level are averaged over about 0.1 eV, so beside a steep edge they take in its tail.", "The rest of the states lies in shells that aren't named, such as most elements' outer s, or in no orbital, as between the atoms. Most metals' empty p shells aren't projected on, so their neighbours' counts and shares take in part of that weight.", "The d shell of Y is wide enough to take in part of the neighbours' states, so its weight in the filled states and at the Fermi level can be too high.", "These states are calculated without spin–orbit coupling, which would split In 5p."], "caution": "The crystal's structure or ground state is in some doubt; see the notes after the results.", "values": {"filled_shells": {"Y 4d": {"electrons_per_atom": 1.9, "centre_eV": -1.53, "lower_mark_eV": -5.5, "upper_mark_eV": -0.2}, "In 5s": {"electrons_per_atom": 1.1, "centre_eV": -5.73, "lower_mark_eV": -7.9, "upper_mark_eV": -2.9}, "In 5p": {"electrons_per_atom": 2.4, "centre_eV": -1.89, "lower_mark_eV": -5.7, "upper_mark_eV": -0.5}, "Ga 4s": {"electrons_per_atom": 1.1, "centre_eV": -6.14, "lower_mark_eV": -8.0, "upper_mark_eV": -3.1}, "Ga 4p": {"electrons_per_atom": 2.5, "centre_eV": -1.77, "lower_mark_eV": -5.4, "upper_mark_eV": -0.5}}, "states_at_the_fermi_level_per_eV_per_atom": 0.55, "mean_states_per_eV_per_atom_in_ranges_from_the_fermi_level": {"−1.5 to 0 eV": 0.85, "−0.3 to 0 eV": 0.61, "0 to 0.3 eV": 0.55, "0 to 1.5 eV": 0.56}, "shares_at_the_fermi_level_percent": {"Y 4d": 72, "Ga 4p": 17, "In 5p": 7, "Ga 4s": 1, "the rest": 4}, "states_at_the_fermi_level_per_eV_per_atom_of_its_element": {"Y 4d": 0.78, "In 5s": 0.009, "In 5p": 0.29, "Ga 4s": 0.007, "Ga 4p": 0.25}}, "structure": {"cell": {"a": 4.136, "b": 4.383, "c": 11.03}, "sites": [["Y", "1a", 0, 0, 0], ["Y", "1b", 0, 0.5, 0.4866], ["Y", "1c", 0.5, 0, 0.2689], ["Y", "1d", 0.5, 0.5, 0.7771], ["In", "1a", 0, 0, 0.7072], ["Ga", "1b", 0, 0.5, 0.2063], ["Ga", "1c", 0.5, 0, 0.5464], ["Ga", "1d", 0.5, 0.5, 0.0601]], "relaxed_in": "r²SCAN", "starting_structure": "a calculated one from the Alexandria database"}, "ground_state": {"method": "r²SCAN", "program": "our DFT code", "energy_above_hull_meV_per_atom": 18, "magnetic_order": "ferromagnetic"}, "notes_on_the_results": {"notes": ["Within 1.5 eV of the Fermi level the density of states, per eV and atom and averaged over about 0.1 eV, is highest (1.34) at −0.75 eV. It stays above half of that from −1.18 to −0.23 eV. Within 1.5 eV of the Fermi level it is lowest (0.44) at the upper end of that range.", "The remaining notes are on the crystal's structure and ground state.", "DFT often gives a metal weak moments that the real one lacks, so this one's may not be real."]}, "run_times": {"this_property": ["Our DFT code, r²SCAN single point with density of states (8 atoms, 288 k-points, 1,440-point k-mesh for the density of states, spin-polarised): 95 s on 16 vCPUs (AMD EPYC)."]}}